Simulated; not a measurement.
{"formula": "C2H8ClNS", "space_group": "P2_1/c", "property": "effective masses", "method": {"name": "r²SCAN+rVV10 without spin–orbit coupling or phonons, as the bare bands' conductivity masses, averaged over each edge's carriers at 300 K", "program": "The DFT code and BoltzTraP2 26.3.1"}, "notes": ["A carrier's mass is the harmonic mean over directions.", "The distance to the next band is the least at one k-point, among the states within 0.1 eV of the edge.", "Values are capped at 50 mₑ. A heavier mass is only rough, and the interpolation's noise can make it far too light.", "The remaining notes are on the crystal's structure and ground state.", "In a crystal of molecules, the gap in r²SCAN+rVV10 was typically 35 to 45% narrower than by G₀W₀ in our tests."], "caution": "Some of these results are doubtful; see the notes after them.", "structure": {"cell": {"a": 7.709, "b": 8.264, "c": 8.628, "beta": 102.21}, "sites": [["C", "4e", 0.1738, -0.0089, 0.2098], ["C", "4e", 0.1883, 0.5399, 0.8848], ["H", "4e", 0.0621, 0.5877, 0.9022], ["H", "4e", 0.0644, 0.0743, 0.1663], ["H", "4e", 0.1504, 0.6208, 0.6415], ["H", "4e", 0.2161, 0.0719, 0.4531], ["H", "4e", 0.3091, 0.6912, 0.3853], ["H", "4e", 0.3256, 0.0807, 0.0559], ["H", "4e", 0.3542, 0.1799, 0.2296], ["H", "4e", 0.4494, -0.0031, 0.2192], ["N", "4e", 0.3377, 0.0661, 0.1778], ["S", "4e", 0.3688, 0.6753, 0.9717], ["Cl", "4e", 0.2701, 0.0905, 0.8078]], "relaxed_in": "r²SCAN+rVV10", "starting_structure": "a measured one from the Crystallography Open Database"}, "values": {"electron_mass_mₑ": 2.3, "electron_masses_by_direction_mₑ": {"at 4° from c": 1.3, "along b": 3.0, "at 4° from the normal to the bc plane": 5.0}, "electron_density_of_states_mass_mₑ": 2.6, "effective_density_of_conduction_states_at_300_K_per_cm3": 1e+20, "conduction_bottom_at": "Γ", "distance_to_the_next_conduction_band_eV": 0.0, "hole_mass_mₑ": 10, "hole_masses_by_direction_mₑ": {"along c": 4.3, "along b": 24, "normal to the bc plane": "over 50"}, "hole_density_of_states_mass_mₑ": 16, "effective_density_of_valence_states_at_300_K_per_cm3": 1.6e+21, "valence_top_at": "Γ", "distance_to_the_next_valence_band_eV": 0.0}, "ground_state": {"method": "r²SCAN+rVV10", "program": "dft", "energy_above_hull_meV_per_atom": 77, "magnetic_order": "none"}, "notes_on_the_results": {"notes": ["Holes, whose edge lies at Γ: 4.34 mₑ along c, 24.4 along b and 54 normal to the bc plane, with a harmonic mean of 10.3. Their density-of-states mass, with all bands and valleys, is 15.8 mₑ. At the edge's own wavevector, the next band lies 0.09 eV lower. Among the states within 0.1 eV of the edge, that vertical distance falls to zero."], "on_the_method": {"known_error": "We have no test on crystals of molecules or on bands as narrow as its holes', whose masses depend strongly on the functional, and whose real carriers often hop as small polarons."}}, "run_times": {"this_property": ["r²SCAN+rVV10 single point with band energies, 6 runs (52 atoms, 3×3×3 k-mesh): from 6 s (bands at 1 k-point) to 82 s (bands at 320 k-points) on 16 vCPUs, summing to 3.5 min.", "BoltzTraP2, band interpolation and Boltzmann transport (52 atoms, 8 bands, 485 irreducible k-points): 4 s on 4 vCPUs (AMD EPYC).", "Together these used 56 vCPU-minutes."]}}